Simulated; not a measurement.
{"formula": "Sr2CaO3", "space_group": "P-3m1", "property": "effective masses", "method": {"name": "r²SCAN without spin–orbit coupling or phonons, as the bare bands' conductivity masses, averaged over each edge's carriers at 300 K", "program": "The DFT code and BoltzTraP2 26.3.1", "known_error": "In our tests against HSE06 with spin–orbit coupling, r²SCAN's mean masses were 8% off for the electrons of 12 semiconductors and 13% off for the holes of nine, which were mostly too light."}, "notes": ["A carrier's mass is the harmonic mean over directions.", "The distance to the next band is the least at one k-point, among the states within 0.1 eV of the edge.", "The remaining notes are on the crystal's structure and ground state.", "The gap in r²SCAN is typically 20 to 30% too narrow, by our tests."], "structure": {"cell": {"a": 3.561, "c": 8.745}, "sites": [["Sr", "2d", "1/3", "2/3", 0.327], ["Ca", "1a", 0, 0, 0], ["O", "1b", 0, 0, 0.5], ["O", "2d", "1/3", "2/3", 0.8459]], "relaxed_in": "r²SCAN", "starting_structure": "a calculated one from the Open Quantum Materials Database"}, "values": {"electron_mass_mₑ": 0.54, "electron_masses_by_direction_mₑ": {"in the ab plane": 0.53, "along c": 0.55}, "electron_density_of_states_mass_mₑ": 1.2, "effective_density_of_conduction_states_at_300_K_per_cm3": 3.5e+19, "conduction_bottom_at": "M", "distance_to_the_next_conduction_band_eV": 2.0, "hole_mass_mₑ": 1.5, "hole_masses_by_direction_mₑ": {"in the ab plane": 1.5, "along c": 1.6}, "hole_density_of_states_mass_mₑ": 2.9, "effective_density_of_valence_states_at_300_K_per_cm3": 1.2e+20, "valence_top_at": "Γ", "distance_to_the_next_valence_band_eV": 0.0}, "ground_state": {"method": "r²SCAN", "program": "dft", "energy_above_hull_meV_per_atom": 25, "magnetic_order": "none"}, "run_times": {"this_property": ["r²SCAN single point with band energies, 6 runs (6 atoms, 144 k-points): from 8 s (bands at 69 k-points) to 18 s (bands at 320 k-points) on 4 vCPUs (Intel Xeon), summing to 92 s.", "BoltzTraP2, band interpolation and Boltzmann transport (6 atoms, 5 bands, 766 irreducible k-points): 37 s on 4 vCPUs (AMD EPYC).", "Together these used 8.6 vCPU-minutes."]}}